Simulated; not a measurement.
{"property": "adsorption energy", "adsorbate": "Htfac", "adsorbate_name": "trifluoroacetylacetone (enol)", "adsorbate_formula": "C5H5F3O2", "surface": "amorphous SiO₂ with 4.1 OH per nm²", "series": ["Adsorption of the β-diketones on amorphous SiO₂ with 4.1 OH per nm², changing the end groups", "Adsorption of Htfac on hydroxylated SiO₂, changing its form and face", "Adsorption of Htfac on the metals, nitrides and oxides that meet in selective deposition, changing the surface"], "definition": "The energy of the slab with one adsorbate, less those of the relaxed clean slab and the free adsorbate, so that a negative one means binding. It has no zero-point, thermal or spin–orbit term.", "method": "Plane-wave PAW DFT, with a dipole correction and Gaussian smearing of 0.01 eV, extrapolated to none. r²SCAN+rVV10 relaxed the slabs at a cutoff of 570 eV with the Γ point. rev-vdW-DF2, RPBE-D3, HSE06-D3 and ωB97M-V are self-consistent single points on those structures, at 510 eV (570 for ωB97M-V). D3 is the dftd3 library's, with zero damping for RPBE and Becke–Johnson damping for HSE06. The free adsorbate is in a box, at Γ, relaxed from a conformer that the learned potential OrbMol chose. The DFT code's cutoffs are the middle of a smooth edge, and its single points have its search for lower electronic states. The slab's runs have no spin, and that with the adsorbate was tested for a magnetic state.", "slab": "The slab was cut from a glass that the learned potential PET-MAD-S 1.6 quenched from the melt, and that r²SCAN+rVV10 relaxed to zero stress. Its lower part is held, and the cut bonds there are capped with H or OH. That potential chose which silanols to condense, and annealed the top, and r²SCAN+rVV10 then chose among several forms. Its cell has 60 O, 29 Si and 12 H, and one adsorbate on one side, which is 0.69 per nm².", "search": "The learned potential PET-MAD with D3 and another learned potential proposed poses from 240 starts and 48 further moves. DFT took a few steps in 10 trials, and went on to relax 6. The search was for the whole molecule, and didn't look for its reactions, whose products may lie much lower. Starts were put in contact, so a barrier may lie between the gas and a structure here.", "known_errors": "Against 14 measured energies of small molecules on hydroxylated silica, r²SCAN+rVV10 failed our check. It missed them by 0.51 eV on average (95% of their mean), mostly binding too strongly, and changes between like cases by 0.30 eV (326%). The other methods' errors in the energies were 83% in rev-vdW-DF2, 78% in RPBE-D3, 101% in HSE06-D3 and 93% in ωB97M-V. All but one of those cases set a powder against the best site of a small patch of glass, which has deep hollows and strained Si. They leave out additions across a Si–O bond, by a rule made after the first results. On quartz, the one crystal, r²SCAN+rVV10's error was 5%. None of those adsorbates had F. In 76 adsorptions of molecules on silicon and, less often, its oxide and nitride, mostly weak ones, the mean differences from our values corrected to CCSD(T) were 8% (0.05 eV) for r²SCAN+rVV10, 10% for rev-vdW-DF2, 12% for ωB97M-V, 15% for RPBE-D3 and 17% for HSE06-D3. In 70 random cases, two searches that were at least as thorough as this one differed by over 0.05 eV in five (by up to 1.2 eV, or about 50%), and in a sixth only one of them found a minimum with the molecule whole. So a lower structure is missed in a few per cent or more. In 25 cases, 1.3 to 2 times the area moved the energy by 0.02 eV on average (1%), and 0.19 at most. In 27 cases on nine crystalline faces, a slab half as thick again moved it by 0.01 eV on average (1%) and 0.08 at most, but on rutile TiO₂(110) the thickness moved it by up to 0.3 eV (12%). ", "notes": ["This is one patch of 1.5 nm² of one glass, whose sites differ from each other and from other patches'. It has strained small rings, and hollows about 5 Å deep.", "The energies here count from a higher, metastable form.", "Relaxed again without the slab, the molecule ended 0.06 eV below its first form in r²SCAN+rVV10, and the energies count from that lower one, which needn't be the lower in the other functionals."], "adsorption_energy_eV": {"r²SCAN+rVV10": -1.05, "rev-vdW-DF2": -0.91, "RPBE-D3": -0.85, "HSE06-D3": -0.99, "ωB97M-V": -1.05}, "agreement": "The 5 functionals agree on the sign. They span 0.20 eV, or 19% of r²SCAN+rVV10's value.", "in_r²SCAN+rVV10": {"geometry": {"about": "A bond here is a distance within 0.4 Å of the sum of two covalent radii, or 0.3 Å with H.", "binding": "No atom of it is within bonding distance of the surface. It accepts 2 hydrogen bonds. Within the adsorbate 1 O–H bond opened and 1 O–H bond formed.", "hydrogen_bonds_ang": [{"surface O–H···O": 1.82}, {"surface O–H···O": 2.1}], "height_of_its_lowest_F_over_the_outermost_O_ang": -1.79, "largest_move_in_the_slab_but_for_H_ang": {"O": 0.2}, "shortest_distance_to_its_periodic_images_ang": 5.53}, "parts_of_the_energy_eV": {"straining_the_slab": 0.14, "straining_the_adsorbate": 0.04, "between_its_periodic_images_without_the_slab": -0.01, "joining_the_two_in_those_shapes": -1.22}, "rVV10's_term_within_the_whole_eV": -0.49, "bader_charges_e": {"net_on_the_adsorbate's_atoms": 0.01, "at_its_closest_bonds_before_and_after": {"adsorbate O (which had bonds to 1 C)": [-1.19, -1.21], "surface H (which had bonds to 1 O)": [0.61, 0.65], "adsorbate O (which had bonds to 1 C and 1 H)": [-1.16, -1.2]}}, "dipole_of_the_free_adsorbate_debye": 4.19, "shift_of_the_vacuum_level_on_adsorption_eV": -0.18, "other_relaxed_structures": [{"binding": "No atom of it is within bonding distance of the surface. It accepts 2 hydrogen bonds. Within the adsorbate 1 O–H bond opened and 1 O–H bond formed.", "energy_from_the_same_zero_eV": -1.02}, {"binding": "No atom of it is within bonding distance of the surface. It donates 1 hydrogen bond and accepts 1 hydrogen bond.", "energy_from_the_same_zero_eV": -0.77}], "structure": {"about": "In Å, from the slab's nearest atom, with z along the outward normal.", "cell_ang": [[12.048, 0.0, 0.0], [-0.184, 12.041, 0.0], [0.0, 0.0, 32.0]], "adsorbate": ["C 3.07 -0.56 0.75", "C 2.76 0.81 0.31", "O 1.49 1.04 0.01", "C 3.68 1.84 0.24", "C 3.23 3.13 -0.08", "O 2.03 3.44 -0.29", "C 4.27 4.26 -0.20", "F 5.37 3.98 0.50", "F 4.62 4.39 -1.49", "F 3.78 5.42 0.23", "H 2.78 -0.66 1.81", "H 2.48 -1.29 0.20", "H 4.13 -0.78 0.66", "H 4.72 1.65 0.45", "H 1.44 2.04 -0.22"], "nearest_atoms_of_the_slab": ["H 0.00 0.00 0.00", "H 0.06 3.74 0.38", "O 7.28 1.46 0.30", "O 4.86 -2.71 -0.93", "O 6.28 -0.60 -0.91", "H 7.59 2.38 0.20", "O -0.83 -0.49 -0.01", "O 2.55 -3.84 -0.98", "O 3.05 -1.73 -2.59", "O -0.80 4.03 0.05", "O 1.80 3.24 -3.22", "O 7.23 6.07 -0.49", "O 2.06 5.89 -2.18", "Si 3.65 -3.10 -1.92", "O 4.22 5.69 -4.29", "O 8.47 3.75 -0.24", "Si 1.28 4.79 -3.10", "Si 7.44 0.54 -1.00", "Si 6.23 -2.10 -1.49", "Si -0.74 5.28 -0.99", "O -0.22 4.80 -2.48", "O 6.49 6.66 -3.37", "O 0.26 6.45 -0.43", "Si 1.26 7.15 -1.50", "Si 8.35 5.12 -1.13", "O 8.03 4.71 -2.69", "Si 5.04 7.06 -3.96", "O -1.24 0.51 -2.44"]}}, "orbital_levels_from_the_vacuum_eV": {"about": "A thin slab's edges differ from a thick crystal's, and may be those of either face. An empty level within 1.2 eV of the vacuum is left out.", "r²SCAN+rVV10": {"clean_slab_over_the_whole_zone": {"highest_filled": -8.15, "lowest_empty": -1.94}, "free_adsorbate": {"highest_filled": -6.85, "lowest_empty": -3.05}, "with_the_adsorbate_on_the_mesh": {"highest_filled": -7.36, "lowest_empty": -3.63, "shares_of_those_on_the_adsorbate": [0.98, 0.98]}}, "HSE06": {"clean_slab_over_the_whole_zone": {"highest_filled": -9.09, "lowest_empty": -1.75}, "free_adsorbate": {"highest_filled": -7.37, "lowest_empty": -2.71}, "with_the_adsorbate_on_the_mesh": {"highest_filled": -7.85, "lowest_empty": -3.26, "shares_of_those_on_the_adsorbate": [0.98, 0.98]}}}, "runs_below": "They are those on the slab with its adsorbate, and any that ran out of memory. The references' had like inputs, and are left out with their warnings. The first steps were stopped after six on purpose, which the DFT code can call a failure.", "run_times": ["relaxations with a learned potential, and not DFT (116 atoms): 49 s on one shared H100.", "search for poses with the learned potential PET-MAD-S 1.6.0 and D3 (116 atoms): 1,125 s on 16 vCPUs (AMD EPYC).", "r²SCAN+rVV10 first steps from several poses in the DFT code, 3 runs (116 atoms): 120 to 373 s each on 8 vCPUs (AMD EPYC).", "r²SCAN+rVV10 relaxation, 6 runs (116 atoms): 140 to 288 s each on 8 vCPUs (AMD EPYC, Intel Xeon).", "r²SCAN+rVV10 single point, 3 runs (116 atoms): 90 to 277 s each on 8 vCPUs (AMD EPYC).", "rev-vdW-DF2 and RPBE single points (116 atoms): 48 s on 8 vCPUs (AMD EPYC).", "HSE06 single point (116 atoms): 12 s on one H200.", "ωB97M-V single point (116 atoms): 24 s on one H200."]}